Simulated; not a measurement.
{"formula": "Ti2Mn4Ga3", "space_group": "C2/m", "property": "magnetic moments under pressure", "method": {"name": "r²SCAN, from cells of slightly less and more volume with the shape and atoms relaxed, at 0 K", "program": "dft", "known_error": "In our tests of r²SCAN on three strongly magnetic metals, the net moment's fall with pressure was within 12% of the measured one in two of them, but three times too small in YFe₂, and in 29 crystals whose d ln m/d ln V was 1 or more, another meta-GGA found no magnetic order in half, and typically differed by a factor of two in the rest."}, "notes": ["r²SCAN can give V, Cr or Mn moments that are too large, or that the real metal lacks, and may then make it far too soft. In one test, on ten metals in which a third or more of the atoms were of those elements and had at least 1 μB, three bulk moduli were 24 to 43% below the measured ones, and the rest within 18%.", "The remaining notes are on the crystal's structure and ground state.", "r²SCAN can give a metal moments that are too large, or that the real one lacks, and can choose the wrong order.", "r²SCAN's large moments on Mn made several metals' volumes over 5% too large in our tests."], "structure": {"cell": {"a": 9.517, "b": 3.582, "c": 8.267, "beta": 107.3}, "sites": [["Ti", "4i", 0.3286, 0, 0.7818], ["Mn", "4i", 0.0107, 0, 0.336], ["Mn", "4i", 0.339, 0, 0.1139], ["Ga", "2a", 0, 0, 0], ["Ga", "4i", 0.3408, 0, 0.4419]], "relaxed_in": "r²SCAN", "starting_structure": "a calculated one from the Alexandria database"}, "values": {"log_moment_slope_with_log_volume": 0.97, "hydrostatic_bulk_modulus_GPa": 90.5}, "ground_state": {"method": "r²SCAN", "program": "dft", "energy_above_hull_meV_per_atom": 47, "magnetic_order": "antiferromagnetic"}, "notes_on_the_results": {"notes": ["With 2% less and more volume (steps of 0.02 in ln V), and the shape and atoms relaxed, in the same magnetic order, the pressure changes by +1.88 and −1.73 GPa, which is a bulk modulus of 90.5 GPa. Each 1% of volume changes a by 0.42%, b by 0.32% and c by 0.29%, and the angles too.", "The integral of the spin density's size, which is 2.02 μB per atom, changes by −1.97% when squeezed and by +1.89% when stretched, so d ln m/d ln V is 0.97."]}, "run_times": {"this_property": ["r²SCAN relaxation in a fixed cell, 7 runs (18 atoms, 336 k-points, spin-polarised): from 57 s (1 step) to 3.5 min (4 steps) on 16 vCPUs (Intel Xeon), summing to 13 min."]}}